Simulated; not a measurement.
{"title": "Selective deposition: binding and first reactions of BuSH [butanethiol] on bare Cu(111)", "notation": "A star marks what is bound to the surface.", "series": [{"series": "Selective deposition: BuSH [butanethiol] on each surface", "what_changes": "the surface"}, {"series": "Selective deposition: each inhibitor on bare Cu(111)", "what_changes": "the inhibitor"}], "method": {"slab": "The slab was cut from the bulk crystal, with 4 atomic layers. The lowest 2 are held at the bulk's places. For this record DFT relaxed all but the 32 held atoms of the slab's 64 (Cu₆₄), in a periodic cell of 10.07 by 10.07 Å at 120° (0.88 nm²) that is 27.5 Å high.", "dft": "Plane-wave PAW DFT, with a cutoff of 510 eV (around which the plane waves fade out), a 4×4 mesh of k-points shifted from Γ by 0.5 and 0.5 of a step, Gaussian smearing of 0.2 eV and a dipole correction. Each gas is one molecule in a box, at the same cutoff. Structures were converged on r²SCAN+rVV10's own forces, to 0.03 eV/Å unless a doubt says otherwise, by our optimiser, in which a learned potential only chooses the next point. Each energy is then a single point with a search for lower electronic states, magnetic ones included. The values in optB88-vdW, rev-vdW-DF2 and RPBE are such single points on r²SCAN+rVV10's structures, and not those methods' own minima or saddles. RPBE has no dispersion term, so can put a state that dispersion binds, as it does a large adsorbed molecule, far too high.", "search_for_poses": "Poses of the whole molecule were proposed by the learned potential PET-MAD-S 1.6.0 and another learned potential, from 240 starts and by brief heating. DFT relaxed 6 of the lowest. The bound state is the lowest that stayed whole, of those and of the reactions' own starts, and a lower one may exist.", "search_for_reactions": "The sorts of reaction were chosen by rule, from the molecule's groups and the face's sites. Each was searched with the potential PET-MAD (PET-MAD-S 1.6, learned from r²SCAN without spin), with D3(BJ) added, from many docked starts at a few sites of each kind and from the lowest poses, by climbing from half-made bonds and by driving them. DFT followed the likeliest paths of the likeliest sorts, going by their tops and by how firmly their products are held. A product is its own path's, and a lower one may lie at another site. A saddle has a negative curvature in DFT, and was followed down on both sides. No barrier was searched for between the gas, the bound state and a path's own start. A lower path, or another reaction altogether, may exist.", "warnings": "The optimiser's points go through the program's interface for dynamics, which can warn of a trajectory's energy whenever the search jumps to an unrelated structure. A real change of electronic state at a given structure shows against its single point, and is then listed as a doubt.", "states": "All of these are r²SCAN+rVV10's, unless a key names another method. An atom's number is its place in the cell, and a bonded neighbour is any atom within about 1.3 times the sum of the covalent radii, which at a saddle can be a mere contact. Energies count from the surface before the step, with any arriving gas far away. An imaginary wavenumber is from DFT's curvature along a direction that the optimiser's model gave, so its size is a lower limit. Atoms' moments are Hirshfeld's. Where a molecule has no bound empty level, its LUMO is a state of its box. A d band's centre is taken from 10 eV below the Fermi level to 5 eV above. The dipole is the whole cell's, and is positive where its positive end is on top. Lists of vibrations hold the other atoms still, and so can give a smaller imaginary one. Positions are those of the molecule and the atoms that hold it, with the vacuum along +z."}, "known_errors": ["This method's transition states missed our check against measurements: r²SCAN+rVV10 put 18 of 19, mostly of small molecules on silicon and metals, lower against the gas than experiments do, and was off by 0.38 eV on average (76% of their mean size, or 3.7 decades in a rate at 250 °C), and rev-vdW-DF2 by 0.30 eV (59%). A second check judged r²SCAN+rVV10's mean errors by pass marks that we fixed beforehand. Its measurements are mostly of small molecules, and its desorptions mostly of weakly bound ones, near 200 K. The 55 free-energy barriers to desorption from metals were 22% off, mostly too high, which passes, but is no better than guessing one value for all (rev-vdW-DF2 was 30% off, mostly too low, and misses). Without Au and Ag r²SCAN+rVV10's error is 32%, which would miss. The 31 on bare oxides and graphite were 18% off, which passes (rev-vdW-DF2 was 29% off, and misses). The 20 prefactors of desorption were 1.5 decades off, mostly too high, which only just passes, but is no better than guessing one value for all. The 16 free-energy barriers to a first reaction on metals were 26% off, mostly too low, which misses (rev-vdW-DF2 was 26% off, mostly too low, and misses). The 14 free-energy barriers to a layer's decomposition on metals were 51% off, mostly too high, which misses, and is no better than guessing one value for all (rev-vdW-DF2 was 50% off, and misses). The worst was four times too high, in a perfect layer that left its fragments no free site, and 3 more layers gave no value. The 10 chances that a precursor reacts at a collision were 4.2 decades off, too high in 8, which misses, and is no better than guessing one value for all (rev-vdW-DF2 was 4.0 decades off, too high in 8, and misses). About half of those references are our estimates from the dose that saturates a face, whereas the calculation is for its best site. The 12 chances that H₂ or CH₄ reacts at a collision with a metal were 1.6 decades off, too high in 12, which passes (rev-vdW-DF2 was 1.0 decades off, too high in 10, and passes). The 43 full layers' densities were 27% off, which misses. On metals the outcome was right for 42 of 43 molecules that react on heating, and 18 of 27 that leave whole, which misses. Another 5 of its slowest cases hadn't ended. No rate was checked for a precursor of Mo, Ru or Hf, on a native oxide, or for any precursor on a layer.", "In r²SCAN+rVV10, 39 bound states moved by 0.02 eV on average (1% of the binding), and by 0.2 eV at most. The tops of 34 fastest reactions moved by 0.11 eV (11% of the barrier): four were lower by 0.1 to 0.5 eV, and three were higher, the worst by 0.8 and 1.2 eV. Once a slower reaction's top fell by 0.5 eV, which made it the fastest. Both searches share their potentials and their rules for sites, so they can miss the same path.", "Outside the rates, energies are electronic ones, extrapolated to no smearing, with no zero-point, thermal or entropy terms and no spin–orbit coupling. They hold for this slab and coverage, and the slab's size wasn't varied for this case.", "The face is one ideal slab, without steps, defects or impurities other than any that its description names, and it carries one such molecule in each cell.", "These are calculated steps on ideal slabs, and no forecast of whether or where a film grows, even where the methods agree. A rule that we built on such steps called 22 of 50 published cases of selective deposition rightly (44%), where always saying “no selectivity” gets 25."], "binding": {"value": {"quantity": "adsorption energy, which is negative where it binds. With its sign turned it's the barrier to desorption, if none lies in the way of adsorption", "eV": {"r²SCAN+rVV10": -1.14, "optB88-vdW": -1.0, "rev-vdW-DF2": -0.9, "RPBE": 0.22}, "agreement": "The slab's 3 methods with dispersion agree on the sign, and span 0.24 eV, or 21% of r²SCAN+rVV10's value. RPBE, without dispersion, has the opposite sign to r²SCAN+rVV10."}, "relaxed_poses_above_the_lowest_in_r²SCAN+rVV10_eV": "0.00, 0.00, 0.00, 0.01, 0.01, 0.03. These are the relaxations' own energies, before any search for a lower magnetic state.", "held_by": "1 bond between its S and the face's Cu", "shortest_distances_Å": {"its S to the face's Cu": 2.34}, "states": {"the surface alone": {"bonded_neighbours_Å": {"Cu50": "9 Cu at 2.50 to 2.52", "Cu55": "9 Cu at 2.50 to 2.52"}, "bader_charges_e": {"Cu50": -0.03, "Cu55": -0.03}, "work_function_eV": 4.93, "d_band_centres_from_the_fermi_level_eV": {"Cu50": -2.64, "Cu55": -2.64}, "dipole_e_Å": 0.0}, "the free molecule": {"bonded_neighbours_Å": {"S69": "H79 1.34, C68 1.82", "H75": "C67 1.09"}, "bader_charges_e": {"S69": 0.0, "H75": -0.01}, "homo_lumo_gap_eV": {"r²SCAN+rVV10": 5.37}}, "the bound molecule": {"bonded_neighbours_Å": {"Cu50": "S69 2.34, 9 Cu at 2.54 to 2.59", "Cu55": "9 Cu at 2.48 to 2.54", "S69": "H79 1.35, C68 1.84, Cu50 2.34", "H75": "C67 1.10"}, "bader_charges_e": {"Cu50": 0.09, "Cu55": -0.02, "S69": 0.0, "H75": -0.02, "sum over the atoms from the gas": 0.05}, "work_function_eV": 3.81, "dipole_e_Å": 0.55}}, "vibrations": {"method": "r²SCAN+rVV10, harmonic, with imaginary wavenumbers written as negative", "moving_atoms": "C4H10S", "zero_point_energy_less_the_reactants_eV": 0.0, "wavenumbers_per_cm": [3088, 3080, 3061, 3032, 3017, 2984, 2978, 2956, 2883, 2608, 1487, 1480, 1470, 1455, 1446, 1394, 1372, 1322, 1316, 1291, 1234, 1211, 1128, 1074, 1062, 1032, 920, 911, 823, 777, 720, 694, 451, 387, 317, 247, 187, 170, 148, 129, 101, 61, 43, 40, 14]}, "positions_Å": "Cu50 -1.27 8.00 12.28; Cu55 0.00 10.20 12.11; C65 0.63 12.60 15.78; C66 -0.66 11.80 15.68; C67 -0.40 10.32 15.40; C68 -1.69 9.53 15.31; S69 -1.35 7.87 14.61; H70 1.25 12.25 16.62; H71 1.22 12.50 14.87; H72 0.43 13.66 15.93; H73 -1.28 12.21 14.86; H74 -1.25 11.91 16.59; H75 0.15 10.25 14.45; H76 0.25 9.89 16.16; H77 -2.41 10.03 14.64; H78 -2.15 9.39 16.29; H79 -2.59 7.36 14.76"}, "reactions": [{"sort": "scission of its S–H bond", "equation": "BuSH → SBu* + H*, by S–H scission", "reacting_bonds": {"where_the_path's_search_began": "with the molecule's H brought to a Cu atom bonded to nine Cu, and its S to a Cu atom bonded to nine Cu", "bonds_to_break": ["S69–H79"], "pairs_that_the_search_drew_together": ["H79–Cu62", "S69–Cu50"]}, "outcome": "One saddle was found on the path. The product has a lower form, which a learned potential found and DFT relaxed, and the way to it wasn't calculated. The reaction energy is that form's.", "values": [{"quantity": "barrier, from the bound molecule to the highest saddle", "eV": {"r²SCAN+rVV10": 0.41, "optB88-vdW": 0.56, "rev-vdW-DF2": 0.47, "RPBE": 0.56}, "agreement": "The slab's 3 methods with dispersion span 0.15 eV, or 37% of r²SCAN+rVV10's value."}, {"quantity": "energy of the highest saddle, from the reactants apart", "eV": {"r²SCAN+rVV10": -0.73, "optB88-vdW": -0.44, "rev-vdW-DF2": -0.43, "RPBE": 0.78}, "agreement": "The slab's 3 methods with dispersion agree on the sign, and span 0.30 eV, or 41% of r²SCAN+rVV10's value. RPBE, without dispersion, has the opposite sign to r²SCAN+rVV10."}, {"quantity": "reaction energy with all the products on the surface, from the reactants apart", "eV": {"r²SCAN+rVV10": -1.89, "optB88-vdW": -1.44, "rev-vdW-DF2": -1.42, "RPBE": -0.15}, "agreement": "The slab's 3 methods with dispersion agree on the sign, and span 0.47 eV, or 25% of r²SCAN+rVV10's value. RPBE, without dispersion, has the same sign as r²SCAN+rVV10."}], "states": [{"state": "the path's start", "is": "a minimum", "energy_eV": -1.14, "lengths_Å": {"S69–H79": 1.35, "H79–Cu62": 2.97, "S69–Cu50": 2.34}, "bonded_neighbours_Å": {"Cu50": "S69 2.34, 9 Cu at 2.54 to 2.58", "Cu62": "9 Cu at 2.48 to 2.55", "S69": "H79 1.35, C68 1.84, Cu50 2.34", "H79": "S69 1.35"}, "bader_charges_e": {"Cu50": 0.09, "Cu62": -0.04, "S69": 0.0, "H79": 0.0, "sum over the atoms from the gas": 0.06}, "work_function_eV": 3.82, "dipole_e_Å": 0.55}, {"state": "the saddle", "is": "a saddle", "energy_eV": -0.73, "lengths_Å": {"S69–H79": 1.67, "H79–Cu62": 1.8, "S69–Cu50": 2.31}, "imaginary_wavenumber_per_cm": 911, "bonded_neighbours_Å": {"Cu50": "S69 2.31, 9 Cu at 2.51 to 2.61", "Cu62": "H79 1.80, 9 Cu at 2.48 to 2.61, S69 2.63", "S69": "H79 1.67, C68 1.85, Cu50 2.31, Cu62 2.63", "H79": "S69 1.67, Cu62 1.80"}, "bader_charges_e": {"Cu50": 0.1, "Cu62": 0.07, "S69": -0.25, "H79": -0.04, "sum over the atoms from the gas": -0.24}, "work_function_eV": 4.06, "dipole_e_Å": 0.43}, {"state": "the path's end", "is": "a minimum", "energy_eV": -1.69, "lengths_Å": {"S69–H79": 2.95, "H79–Cu62": 1.78, "S69–Cu50": 2.26}, "bonded_neighbours_Å": {"Cu50": "S69 2.26, 9 Cu at 2.47 to 2.60", "Cu62": "H79 1.78, S69 2.32, 9 Cu at 2.52 to 2.68", "S69": "C68 1.86, Cu50 2.26, Cu62 2.32, Cu61 2.41", "H79": "Cu63 1.64, Cu51 1.73, Cu62 1.78"}, "bader_charges_e": {"Cu50": 0.12, "Cu62": 0.22, "S69": -0.46, "H79": -0.3, "sum over the atoms from the gas": -0.67}, "work_function_eV": 4.2, "dipole_e_Å": 0.36, "other_bonds_since_the_reactants": "Cu51–H79, Cu61–S69, Cu62–S69 and Cu63–H79 formed"}, {"state": "the settled product", "bonded_neighbours_Å": {"Cu50": "9 Cu at 2.46 to 2.56", "Cu62": "H79 1.73, 9 Cu at 2.48 to 2.56", "S69": "C68 1.86, Cu49 2.24, Cu61 2.27", "H79": "Cu63 1.73, Cu62 1.73, Cu51 1.73"}, "bader_charges_e": {"Cu50": 0.06, "Cu62": 0.08, "S69": -0.41, "H79": -0.31}, "work_function_eV": 4.26, "dipole_e_Å": 0.34}], "vibrations_at_its_top": {"method": "r²SCAN+rVV10, harmonic, with imaginary wavenumbers written as negative", "moving_atoms": "C4H10CuS", "zero_point_energy_less_the_reactants_eV": -0.14, "wavenumbers_per_cm": [3093, 3073, 3064, 3034, 3019, 2988, 2976, 2973, 2847, 1490, 1484, 1473, 1450, 1438, 1396, 1366, 1315, 1311, 1284, 1227, 1212, 1111, 1067, 1059, 1032, 993, 907, 899, 770, 712, 667, 617, 398, 328, 250, 206, 192, 170, 167, 154, 142, 138, 87, 79, 53, 37, 12, -912]}, "positions_Å": {"the saddle": "Cu50 -1.23 8.00 12.26; Cu62 -3.84 7.98 12.14; C65 1.64 11.58 15.88; C66 0.12 11.45 15.80; C67 -0.30 10.08 15.28; C68 -1.81 9.96 15.15; S69 -2.34 8.43 14.25; H70 2.06 10.84 16.57; H71 2.09 11.41 14.90; H72 1.93 12.57 16.22; H73 -0.27 12.21 15.12; H74 -0.33 11.64 16.78; H75 0.16 9.92 14.29; H76 0.09 9.28 15.92; H77 -2.22 10.82 14.61; H78 -2.30 9.90 16.13; H79 -3.55 9.22 13.41", "the settled product": "Cu49 0.04 5.83 12.21; Cu50 -1.26 8.01 12.09; Cu51 -2.53 10.18 12.18; Cu61 -2.57 5.84 12.24; Cu62 -3.81 8.03 12.17; Cu63 -5.04 10.18 12.18; C65 1.94 9.72 15.89; C66 0.49 9.30 15.74; C67 0.37 7.86 15.25; C68 -1.07 7.45 14.99; S69 -1.22 5.85 14.06; H70 2.47 9.09 16.61; H71 2.47 9.64 14.93; H72 2.03 10.76 16.23; H73 -0.01 9.95 15.01; H74 -0.04 9.42 16.68; H75 0.94 7.76 14.31; H76 0.84 7.16 15.95; H77 -1.60 8.24 14.43; H78 -1.62 7.30 15.92; H79 -3.79 9.47 13.13"}}, {"sort": "scission of its C–S bond", "equation": "BuSH → SH* + C₄H₉*", "reacting_bonds": {"where_the_path's_search_began": "over one Cu atom", "bonds_to_break": ["C68–S69"], "pairs_that_the_search_drew_together": ["C68–Cu53", "S69–Cu53"]}, "outcome": "One saddle was found on the path. The product has a lower form, which a learned potential found and DFT relaxed, and the way to it wasn't calculated. The reaction energy is that form's.", "values": [{"quantity": "barrier, from the bound molecule to the highest saddle", "eV": {"r²SCAN+rVV10": 0.98, "optB88-vdW": 1.09, "rev-vdW-DF2": 1.09, "RPBE": 1.1}, "agreement": "The slab's 3 methods with dispersion span 0.11 eV, or 11% of r²SCAN+rVV10's value."}, {"quantity": "energy of the highest saddle, from the reactants apart", "eV": {"r²SCAN+rVV10": -0.16, "optB88-vdW": 0.09, "rev-vdW-DF2": 0.18, "RPBE": 1.32}, "agreement": "The slab's 3 methods with dispersion disagree on the sign, and span 0.34 eV, or 212% of r²SCAN+rVV10's value. RPBE, without dispersion, has the opposite sign to r²SCAN+rVV10."}, {"quantity": "reaction energy with all the products on the surface, from the reactants apart", "eV": {"r²SCAN+rVV10": -1.34, "optB88-vdW": -0.78, "rev-vdW-DF2": -0.78, "RPBE": 0.67}, "agreement": "The slab's 3 methods with dispersion agree on the sign, and span 0.56 eV, or 42% of r²SCAN+rVV10's value. RPBE, without dispersion, has the opposite sign to r²SCAN+rVV10."}], "states": [{"state": "the saddle", "is": "a saddle", "energy_eV": -0.16, "lengths_Å": {"C68–S69": 2.68, "C68–Cu53": 3.59, "S69–Cu53": 2.27}, "imaginary_wavenumber_per_cm": 159, "bonded_neighbours_Å": {"Cu53": "S69 2.27, 9 Cu at 2.49 to 2.61", "C68": "H77 1.08, H78 1.09, C67 1.47", "S69": "H79 1.36, Cu53 2.27, Cu58 2.31, Cu54 2.72"}, "bader_charges_e": {"Cu53": 0.12, "C68": -0.06, "S69": -0.32, "sum over the atoms from the gas": -0.27}, "moments_muB": {"cell": -0.66, "Cu53": 0.0, "C68": -0.49, "S69": 0.0}, "work_function_eV": 4.11, "dipole_e_Å": 0.41, "other_bonds_since_the_reactants": "Cu54–S69 and Cu58–S69 formed"}, {"state": "the settled product", "bonded_neighbours_Å": {"Cu53": "C68 2.16, 9 Cu at 2.44 to 2.58", "C68": "H77 1.11, H78 1.11, C67 1.54, Cu53 2.16, Cu52 2.32, Cu56 2.35", "S69": "H79 1.37, Cu54 2.29, Cu59 2.30, Cu58 2.60"}, "bader_charges_e": {"Cu53": 0.14, "C68": -0.35, "S69": -0.39}, "work_function_eV": 4.17, "dipole_e_Å": 0.38}]}], "other_sorts_that_were_searched": [{"sort": "scission of one of its C–H bonds", "equation": "BuSH → C₄H₉S* + H*, by C–H scission", "outcome": "The potential ranked it behind those above, so DFT didn't follow it."}], "rates": {"about": "Rates are by transition-state theory, from each named method's energies on r²SCAN+rVV10's structures, with a value for each temperature. The spread is the range of the methods' logarithms. rev-vdW-DF2 and optB88-vdW are close kin, so their agreement shows little. Gases are ideal, with their translation, rigid rotation, symmetry number and spin. Calculated vibrations are r²SCAN+rVV10's harmonic ones, of the whole molecule and of the surface's light atoms that it engages. A small imaginary one counts as real, and any under 50 cm⁻¹ is raised to that. Estimated vibrations come from a rule of ours, which turns a gas's rigid motions into soft vibrations and is fitted to calculated ones, so their prefactors are only typical ones. On 919 calculated states, most of them outside that fit, it misses the free energy's thermal part by 12% on average (about 13-fold in a rate at 280 °C), and by far more with bulky ligands, so it's shifted to match a like calculated state where there is one. Every site is taken to cover 0.2 nm², to match the calculated one, to ignore its neighbours and to trap each molecule that strikes it while it's empty. Desorption follows from that by detailed balance. “At once” marks a constant over kT/h, about 10¹³ s⁻¹, where this theory fails and no spread is given. A reaction's rate is how fast an unreacted site is converted for good, if that were its only reaction. A product can fall back until its by-product leaves, or until a further step uses it up, which is assumed to take a second. Only the time that a site spends unreacted is counted, so a rate can exceed that step's. An H atom that splits off an arriving molecule on a metal is assumed not to return. The rate includes the wait for a molecule, so it can't exceed the collisions, and methods that all reach that limit may still differ on the barrier. Tunnelling, other conformers and a weakly bound molecule's free gliding are left out, so the spread isn't the whole error. These are single steps on an ideal face, and not rates of growth.", "celsius": [150, 250, 350, 450], "gas_pressure_Pa": 10, "log10_collisions_with_a_site_per_second": [4.4, 4.4, 4.3, 4.3], "the_whole_molecule": {"vibrations": "calculated", "entropy_of_adsorption_J_per_mol_K_at_250_C_and_1_bar": -175, "desorption": {"log10_prefactor_per_second_at_250_C": 17.3, "arrhenius_activation_energy_eV_at_250_C": {"r²SCAN+rVV10": 1.06, "rev-vdW-DF2": 0.82, "optB88-vdW": 0.92}, "log10_rate_constant_per_second": {"r²SCAN+rVV10": [4.6, 7.0, 8.7, 9.8], "rev-vdW-DF2": [7.4, 9.3, 10.6, 11.5], "optB88-vdW": [6.3, 8.4, 9.9, 10.8], "spread": [2.8, 2.3, 1.9, 1.7]}}, "log10_share_of_sites_taken_if_it_did_not_react": {"r²SCAN+rVV10": [-0.4, -2.7, -4.3, -5.5], "rev-vdW-DF2": [-3.0, -5.0, -6.3, -7.2], "optB88-vdW": [-1.9, -4.1, -5.5, -6.5], "spread": [2.6, 2.3, 2.0, 1.7]}}, "reactions": [{"equation": "BuSH → SBu* + H*, by S–H scission", "note": "By r²SCAN+rVV10 at 350 °C its H could return within a second, so its rate holds only if that H is carried off.", "vibrations": "calculated", "over_its_transition_state_from_the_bound_molecule": {"log10_prefactor_per_second_at_250_C": 13.1, "arrhenius_activation_energy_eV_at_250_C": {"r²SCAN+rVV10": 0.3, "rev-vdW-DF2": 0.36, "optB88-vdW": 0.45}, "log10_rate_constant_per_second": {"r²SCAN+rVV10": [9.6, 10.2, 10.7, 11.0], "rev-vdW-DF2": [8.8, 9.6, 10.2, 10.6], "optB88-vdW": [7.8, 8.8, 9.5, 10.0], "spread": [1.8, 1.4, 1.2, 1.0]}}, "log10_reverse_rate_constant_per_second": {"r²SCAN+rVV10": [0.2, 2.8, 4.5, 5.8], "rev-vdW-DF2": [2.2, 4.4, 5.9, 7.0], "optB88-vdW": [2.1, 4.3, 5.8, 6.9], "spread": [2.0, 1.6, 1.4, 1.2]}, "log10_chance_that_a_colliding_molecule_reacts_before_it_leaves": {"r²SCAN+rVV10": [0.0, 0.0, 0.0, 0.0], "rev-vdW-DF2": [0.0, -0.2, -0.6, -0.9], "optB88-vdW": [0.0, -0.2, -0.5, -0.9], "spread": [0.0, 0.2, 0.6, 0.9]}, "log10_rate_per_site_per_second_if_it_were_the_only_reaction": {"r²SCAN+rVV10": [4.4, 4.4, 4.3, 4.3], "rev-vdW-DF2": [4.4, 4.2, 3.8, 3.4], "optB88-vdW": [4.4, 4.2, 3.8, 3.4], "spread": [0.0, 0.2, 0.5, 0.9]}}, {"equation": "BuSH → SH* + C₄H₉*", "note": "By r²SCAN+rVV10 at 250 °C its product mostly falls back, so its rate rests on the assumed further step, and would be higher if that is quicker, as when its parts move apart on the metal or one of them desorbs.", "vibrations": "calculated and estimated", "over_its_transition_state_from_the_bound_molecule": {"log10_prefactor_per_second_at_250_C": 13.1, "log10_rate_constant_per_second": {"r²SCAN+rVV10": [2.1, 4.2, 5.6, 6.7], "rev-vdW-DF2": [0.8, 3.2, 4.8, 5.9], "optB88-vdW": [0.9, 3.2, 4.8, 6.0], "spread": [1.3, 1.0, 0.8, 0.8]}}, "log10_rate_per_site_per_second_if_it_were_the_only_reaction": {"r²SCAN+rVV10": [1.5, -0.9, -3.0, -4.4], "rev-vdW-DF2": [-4.6, -6.4, -7.5, -8.3], "optB88-vdW": [-4.6, -6.3, -7.5, -8.3], "spread": [6.1, 5.5, 4.5, 3.9]}}]}, "run_times": ["placing of the adsorbate's starts, by geometry alone: 3 s on 4 vCPUs (AMD EPYC).", "relaxations with a learned potential, and not DFT, 2 runs (79 atoms): 1 to 21 s each on one shared H100.", "anneals by molecular dynamics, and relaxations with a learned potential, and not DFT, 3 runs (79 atoms): 16 to 46 s each on one shared H100.", "search for poses with the learned potential PET-MAD-S 1.6.0 and D3 (79 atoms): 972 s on 16 vCPUs (AMD EPYC).", "r²SCAN+rVV10 relaxation, with the learned potential PET-MAD choosing the steps, 9 runs (64 to 79 atoms): 88 to 534 s each on 16 vCPUs (AMD EPYC).", "r²SCAN+rVV10 single point, with a search for lower electronic states, 10 runs (64 to 79 atoms): 512 to 936 s each on 16 vCPUs (AMD EPYC).", "r²SCAN+rVV10 relaxation of a molecule in the DFT code, with the learned potential PET-MAD choosing the steps (15 atoms): 24 s on 8 vCPUs (AMD EPYC).", "r²SCAN+rVV10 single point of a molecule in the DFT code, with a search for lower electronic states (15 atoms): 36 s on 8 vCPUs (AMD EPYC).", "search for the step's paths with the learned potential PET-MAD and D3(BJ), 3 runs (79 atoms): 1,121 to 3,244 s each on 16 vCPUs (AMD EPYC).", "r²SCAN+rVV10 search for saddles and their ends in the DFT code, with the learned potential PET-MAD choosing the steps, 2 runs (79 atoms): 3,057 to 3,128 s each on 16 vCPUs (AMD EPYC).", "rev-vdW-DF2 single point, with a search for lower electronic states, 4 runs (64 to 79 atoms): 217 to 645 s each on 16 vCPUs (AMD EPYC).", "optB88-vdW single point, with a search for lower electronic states, 4 runs (64 to 79 atoms): 224 to 520 s each on 16 vCPUs (AMD EPYC).", "RPBE single point, with a search for lower electronic states, 4 runs (64 to 79 atoms): 202 to 545 s each on 16 vCPUs (AMD EPYC).", "rev-vdW-DF2 single point of a molecule in the DFT code, with a search for lower electronic states (15 atoms): 18 s on 8 vCPUs (AMD EPYC).", "optB88-vdW single point of a molecule in the DFT code, with a search for lower electronic states (15 atoms): 19 s on 8 vCPUs (AMD EPYC).", "RPBE single point of a molecule in the DFT code, with a search for lower electronic states (15 atoms): 11 s on 8 vCPUs (AMD EPYC).", "rev-vdW-DF2 single points on 3 structures in the DFT code, with a search for lower electronic states (79 atoms): 909 s on 16 vCPUs (AMD EPYC).", "optB88-vdW single points on 3 structures in the DFT code, with a search for lower electronic states (79 atoms): 1,004 s on 16 vCPUs (AMD EPYC).", "RPBE single points on 3 structures in the DFT code, with a search for lower electronic states (79 atoms): 834 s on 16 vCPUs (AMD EPYC).", "r²SCAN+rVV10 search for saddles and their ends in the DFT code, with the learned potential PET-MAD choosing the steps (79 atoms): 6,949 s on 32 vCPUs (AMD EPYC).", "r²SCAN+rVV10 single point, with a search for lower electronic states, 3 runs (79 atoms): 391 to 463 s each on 32 vCPUs (AMD EPYC).", "rev-vdW-DF2 single points on 3 structures in the DFT code, with a search for lower electronic states (79 atoms): 677 s on 32 vCPUs (AMD EPYC).", "optB88-vdW single points on 3 structures in the DFT code, with a search for lower electronic states (79 atoms): 669 s on 32 vCPUs (AMD EPYC).", "RPBE single points on 3 structures in the DFT code, with a search for lower electronic states (79 atoms): 649 s on 32 vCPUs (AMD EPYC).", "r²SCAN+rVV10 force constants by finite differences in the DFT code, 7 runs (64 to 79 atoms): 354 to 3,263 s each on 16 vCPUs (AMD EPYC, Intel Xeon).", "r²SCAN+rVV10 force constants by finite differences in the DFT code (15 atoms): 335 s on 8 vCPUs (AMD EPYC)."]}